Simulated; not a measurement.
{"formula": "C13H8Br3NO", "space_group": "P-1", "property": "band gap", "method": {"name": "HSE06, without phonons or spin–orbit coupling, but for the values that name the coupling", "program": "dft", "known_error": ""}, "notes": ["HSE06's band edges were sought on its k-mesh, at points where the ground state's bands lie at or near their edges, and where its own levels pointed to a narrower gap. So a place that symmetry doesn't fix is usually taken from those bands, and is only rough.", "Coordinates of k are in the reciprocal axes of the conventional cell."], "structure": {"cell": {"a": 7.776, "b": 8.468, "c": 10.903, "alpha": 87.07, "beta": 74.31, "gamma": 66.08}, "sites": [["C", "2i", 0.0179, 0.1054, 0.1578], ["C", "2i", 0.035, 0.6614, 0.6512], ["C", "2i", 0.0727, 0.1618, 0.356], ["C", "2i", 0.087, 0.7179, 0.8474], ["C", "2i", 0.0974, 0.0457, 0.259], ["C", "2i", 0.1142, 0.5999, 0.7527], ["C", "2i", 0.267, 0.9564, 0.4715], ["C", "2i", 0.3146, 0.0424, 0.6697], ["C", "2i", 0.3491, 0.912, 0.5784], ["C", "2i", 0.4056, 0.9931, 0.7685], ["C", "2i", 0.4534, 0.304, 0.3078], ["C", "2i", 0.4671, 0.739, 0.5903], ["C", "2i", 0.4814, 0.1785, 0.218], ["H", "2i", 0.0392, 0.0136, 0.0838], ["H", "2i", 0.0544, 0.5713, 0.5763], ["H", "2i", 0.1789, 0.9077, 0.2607], ["H", "2i", 0.1934, 0.4624, 0.7579], ["H", "2i", 0.1549, 0.2089, 0.5815], ["H", "2i", 0.3103, 0.8503, 0.4011], ["H", "2i", 0.4142, 0.2132, 0.1401], ["H", "2i", 0.4931, 0.6412, 0.519], ["O", "2i", 0.2023, 0.2069, 0.6608], ["N", "2i", 0.1504, 0.1136, 0.4606], ["Br", "2i", 0.1932, 0.6379, 0.9878], ["Br", "2i", 0.3004, 0.5396, 0.289], ["Br", "2i", 0.3756, 0.1701, 0.8816]], "relaxed_in": "r²SCAN+rVV10", "starting_structure": "a measured one from the Crystallography Open Database"}, "values": {"band_gap_eV": 2.88, "gap_type": "indirect", "valence_top_at": "near k = (0.19, −0.38, 0.33)", "conduction_bottom_at": "Γ", "least_direct_gap_eV": 2.96, "least_direct_gap_at": "near k = (0, 0.5, −0.17)", "band_gap_with_spin_orbit_eV": 2.88}, "ground_state": {"method": "r²SCAN+rVV10", "program": "dft", "energy_above_hull_meV_per_atom": 293, "band_gap_eV": 2.2, "magnetic_order": "none"}, "notes_on_the_results": {"notes": ["Spin–orbit coupling doesn't change the gap in r²SCAN on this structure, and so is taken not to change HSE06's.", "The remaining notes are on the crystal's structure and ground state.", "Its volume ends 5% smaller than in the measured structure from which it began. The calculation leaves out thermal and zero-point expansion."]}, "run_times": {"this_property": ["HSE06 single point with band energies (52 atoms, 18 k-points, bands at 8 k-points): 68 s on 32 vCPUs (Intel Xeon).", "r²SCAN single point, 2 runs (52 atoms): 9 s (18 k-points) and 37 s (75 k-points) on 16 vCPUs (Intel Xeon).", "r²SCAN single point with band energies, 2 runs (52 atoms, 18 k-points): 25 s (bands at 95 k-points) and 29 s (bands at 44 k-points) on 16 vCPUs (Intel Xeon).", "r²SCAN+SOC single point with band energies (52 atoms, 18 k-points, with a search for the band edges over many further k-points): 26 s on 16 vCPUs (AMD EPYC).", "Together these used 70 vCPU-minutes.", "Of these, the runs added for a study of the band edges with spin–orbit coupling (methods run: r²SCAN, r²SCAN+SOC) used 34 vCPU-minutes.", "A calculation may also rest on runs that weren't added for it."]}}